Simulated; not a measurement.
{"formula": "ZrCoGe", "space_group": "P-62m", "property": "orbital make-up of the electronic states", "method": {"name": "r²SCAN, with Löwdin's projections of the states", "program": "our DFT code", "known_error": "In our tests on 61 crystals, our DFT code and VASP agreed within 0.05 eV on a centre and 1 point on a share nine times in ten, but another choice of orbitals often changes a share by 10 to 60% of itself, and typically moves a centre by 0.1 eV, or by 0.3 for an early metal's d and 0.7 for a metal's p."}, "notes": ["Our DFT code projects the states on free atoms' orbitals, made orthogonal by Löwdin's method, and our own script averages over energy, so counts and shares are approximate.", "A shell's centre is the mean energy of the middle 80% of its filled states, over all its element's atoms, and its marks are the means around their 10% and 90% points. Its count includes its share of the bonds, so a formally empty shell has one too.", "Energies are from the Fermi level, and states are counted down to −12 eV, or −17 for Zr 4d, Ge 4s and Ge 4p. A shell may have gaps between its marks, so its centre is a mean and needn't be a level. Weight in a distant band can pull a mark far out, and the centre too.", "Densities of states are of both spins, and are converged to about 5%, except beside narrow peaks and in dips. Those at the Fermi level are averaged over about 0.1 eV, so beside a steep edge they take in its tail.", "The rest of the states lies in shells that aren't named, such as most elements' outer s, or in no orbital, as between the atoms. Most metals' empty p shells aren't projected on, so their neighbours' counts and shares take in part of that weight.", "The remaining notes are on the crystal's structure and ground state.", "r²SCAN puts the magnetic metals Cr, Fe and Co too low in energy beside many of their compounds, so one that has been made can seem unstable, most of all where that element is among its competing phases.", "r²SCAN can give a metal moments that are too large, or that the real one lacks, and can choose the wrong order."], "caution": "The crystal's structure or ground state is in some doubt; see the notes after the results.", "values": {"filled_shells": {"Zr 4d": {"electrons_per_atom": 3.2, "centre_eV": -2.62, "lower_mark_eV": -6.7, "upper_mark_eV": -0.8}, "Co 3d": {"electrons_per_atom": 7.8, "centre_eV": -2.19, "lower_mark_eV": -3.8, "upper_mark_eV": -0.8}, "Ge 4s": {"electrons_per_atom": 1.3, "centre_eV": -9.56, "lower_mark_eV": -10.5, "upper_mark_eV": -6.6}, "Ge 4p": {"electrons_per_atom": 3.2, "centre_eV": -3.48, "lower_mark_eV": -5.5, "upper_mark_eV": -1.3}}, "states_at_the_fermi_level_per_eV_per_atom": 0.37, "mean_states_per_eV_per_atom_in_ranges_from_the_fermi_level": {"−1.5 to 0 eV": 0.82, "−0.3 to 0 eV": 0.32, "0 to 0.3 eV": 0.3, "0 to 1.5 eV": 0.72}, "shares_at_the_fermi_level_percent": {"Co 3d": 51, "Zr 4d": 30, "Ge 4p": 13, "Ge 4s": 2, "the rest": 5}, "states_at_the_fermi_level_per_eV_per_atom_of_its_element": {"Zr 4d": 0.33, "Co 3d": 0.56, "Ge 4s": 0.02, "Ge 4p": 0.14}}, "structure": {"cell": {"a": 6.579, "c": 3.758}, "sites": [["Zr", "3f", 0.4135, 0, 0], ["Co", "3g", 0.7551, 0, 0.5], ["Ge", "1a", 0, 0, 0], ["Ge", "2d", "1/3", "2/3", 0.5]], "relaxed_in": "r²SCAN", "starting_structure": "a calculated one from the Alexandria database"}, "ground_state": {"method": "r²SCAN", "program": "our DFT code", "energy_above_hull_meV_per_atom": 12, "magnetic_order": "antiferromagnetic"}, "notes_on_the_results": {"notes": ["Within 1.5 eV of the Fermi level the density of states, per eV and atom and averaged over about 0.1 eV, is highest (1.58) at −1.30 eV. Within 1.5 eV of the Fermi level it is lowest (0.26) at −0.30 eV.", "The remaining notes are on the crystal's structure and ground state.", "The crystal lies 12 meV per atom above another structure of this formula, one from the Materials Project in space group Pnma."]}, "run_times": {"this_property": ["Our DFT code, r²SCAN single point with density of states (18 atoms, 180 k-points, 1,296-point k-mesh for the density of states, spin-polarised): 4.3 min on 16 vCPUs (Intel Xeon)."]}}